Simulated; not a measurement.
{"formula": "Co13Ga9", "space_group": "C2/m", "property": "plasma frequency and Fermi velocity", "method": {"name": "r²SCAN", "program": "The DFT code and BoltzTraP2 26.3.1", "known_error": "In our tests on 28 metals, its plasma frequencies missed the measured ones by 13% in the median and were mostly too high, most of all in the magnets Fe and FeSn, at 1.7 and 2.6 times the measured."}, "notes": ["BoltzTraP2 interpolated the bands from 4814 irreducible k-points. The sums over the Fermi surface are at 300 K, without spin–orbit coupling. The plasma frequency is Drude's, unscreened. All electrons are taken to have one mean free path λ, which isn't calculated. Correlations that make electrons heavier are left out.", "These are the figures of the magnetic order that is given, and can change much with that order.", "The remaining notes are on the crystal's structure and ground state.", "r²SCAN puts the magnetic metals Cr, Fe and Co too low in energy beside many of their compounds, so one that has been made can seem unstable, most of all where that element is among its competing phases.", "r²SCAN can give a metal moments that are too large, or that the real one lacks, and can choose the wrong order."], "structure": {"cell": {"a": 9.77, "b": 7.942, "c": 8.465, "beta": 125.25}, "sites": [["Co", "2a", 0, 0, 0], ["Co", "4f", 0.25, 0.25, 0.5], ["Co", "4h", 0, 0.2392, 0.5], ["Co", "4i", 0.2455, 0, 0.9891], ["Co", "4i", 0.2472, 0, 0.6705], ["Co", "8j", 0.0061, 0.2545, 0.8349], ["Ga", "2b", 0, 0.5, 0], ["Ga", "4i", 0.023, 0, 0.332], ["Ga", "4i", 0.4794, 0, 0.6407], ["Ga", "8j", 0.2463, 0.2294, 0.1778]], "relaxed_in": "r²SCAN", "starting_structure": "a guess, made by putting other elements into another crystal's structure, and relaxing or resizing it with learned potentials"}, "values": {"plasma_frequency_eV": 3.29, "rms_fermi_velocity_1e5_m_per_s": 2.94, "resistivity_times_mean_free_path_1e-16_ohm_m2": 19.3, "lowest_plasma_frequency_eV": 3.02, "highest_plasma_frequency_eV": 3.62, "resistivity_times_mean_free_path_along_best_axis_1e-16_ohm_m2": 17.1, "resistivity_times_mean_free_path_along_worst_axis_1e-16_ohm_m2": 21.1, "spin_polarisation_of_current_percent": 90}, "ground_state": {"method": "r²SCAN", "program": "dft", "energy_above_hull_meV_per_atom": 46, "magnetic_order": "ferromagnetic"}, "notes_on_the_results": {"notes": ["The plasma frequency is 3.62 eV at 14° from the normal to the bc plane, 3.22 at 14° from c and 3.02 along b, with a root mean square of 3.29.", "The resistivity times λ is 17.1 × 10⁻¹⁶ Ω m² at 12° from [101], 20.0 at 2° from [10−1] and 21.1 along b, with a harmonic mean of 19.3.", "The mean plasma frequency is 3.21 eV for the majority spin and 0.72 eV for the minority spin, which add in squares. In these sums the two spins have 0.20 and 0.38 states per eV and atom, with root-mean-square velocities of 4.88 and 0.80 × 10⁵ m/s. With one relaxation time, the current's spin polarisation is 90%, in favour of the majority spin."]}, "run_times": {"this_property": ["r²SCAN single point with band energies, 38 runs (22 atoms, 360 k-points, spin-polarised): from 79 s (bands at 89 k-points) to 2.7 min (bands at 267 k-points) on 16 vCPUs (AMD EPYC), summing to 82 min.", "BoltzTraP2, band interpolation and Boltzmann transport, 4 runs (22 atoms, 25 bands): from 7 s (89 irreducible k-points) to 21 s (1,692 irreducible k-points) on 4 vCPUs (AMD EPYC), summing to 46 s.", "BoltzTraP2, band interpolation and Boltzmann transport (22 atoms, 25 bands, 4,814 irreducible k-points): 74 s on 32 vCPUs (AMD EPYC).", "Together these used 23 vCPU-hours."]}}